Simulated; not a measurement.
{"formula": "ScIr2Al", "space_group": "P4/mmm", "property": "relaxed structure and formation energy", "method": {"name": "r²SCAN", "program": "our DFT code", "known_error": "On alloys and other crystals with few anions or none in our tests, it missed measured formation enthalpies by 0.05 eV per atom and volumes by 1.5% on average. Its competing phases and elements may have used any of our builds. Put on one zero, their energies agreed within 0.13 meV per atom in nine of ten, but about one magnetic run in fifty ended in another state."}, "notes": ["A learned potential took the relaxation's first steps, and DFT finished it. No distortion of lower symmetry was looked for, except any that an order of spins or orbitals brings, so the crystal may be unstable against one.", "The values with spin–orbit coupling rest on a further run, with no atom moved. All the others leave it out. In our tests on six compounds, our DFT code and VASP differed by 0.01 eV per atom on average in the coupling's effect on the formation energy.", "The hull is built from a list of measured and predicted phases of these elements, in the same method. Most of those were relaxed by a learned potential and then loosely by DFT, which in a few left the potential's cell as it was.", "In our tests the cohesive energies of 22 transition metals missed by 0.4 eV per atom on average, and a compound carries its elements' errors in proportion.", "The states at the Fermi level are averaged over about 0.1 eV.", "The formation energy is relative to hcp Sc (ferromagnetic in r²SCAN, unlike the real metal; the moments lower that metal by about 40 meV per Sc atom), fcc Ir and fcc Al."], "values": {"formation_energy_eV_per_atom": -1.074, "energy_above_hull_meV_per_atom": 21, "cohesive_energy_eV_per_atom": 6.54, "band_gap_eV": 0.0, "states_at_fermi_level_per_eV_per_atom": 0.11, "unenhanced_sommerfeld_coefficient_mJ_per_K2_per_mol_of_atoms": 0.25, "density_g_per_cm3": 12.72, "volume_Å3_per_atom": 14.9, "magnetic_order": "none", "formation_energy_with_spin_orbit_eV_per_atom": -1.048, "band_gap_with_spin_orbit_eV": 0.0, "states_at_fermi_level_with_spin_orbit_per_eV_per_atom": 0.1, "dimensions_of_bonding": 3, "is_polar": false, "nearest_neighbours_Å": {"Ir–Al": 2.69, "Sc–Ir": 2.69}, "neighbours": {"Sc": "8 Ir at 2.69 Å, 4 Al at 3.07 Å and 2 Sc at 3.16 Å", "Ir": "4 Sc at 2.69 Å, 4 Al at 2.69 Å and 6 Ir (4 at 3.07 and 2 at 3.16 Å)", "Al": "8 Ir at 2.69 Å, 4 Sc at 3.07 Å and 2 Al at 3.16 Å"}, "lowest_mixture_of_other_formulas": [{"formula": "ScIr4Al3", "space_group": "P4/mmm", "share_of_atoms": 0.667, "formation_energy_eV_per_atom": -1.067, "structure_is_from": "Alexandria"}, {"formula": "ScIr", "space_group": "Pm-3m", "share_of_atoms": 0.333, "formation_energy_eV_per_atom": -1.122, "structure_is_from": "the Materials Project"}], "energy_above_that_mixture_meV_per_atom": 12}, "structure": {"cell": {"a": 4.346, "c": 3.155}, "sites": [["Sc", "1a", 0, 0, 0], ["Ir", "2e", 0, 0.5, 0.5], ["Al", "1c", 0.5, 0.5, 0]], "relaxed_in": "r²SCAN", "before_relaxation": {"source": "a calculated one from the Open Quantum Materials Database", "space_group": "P4/mmm", "cell": {"a": 4.359, "c": 3.208}, "sites": [["Sc", "1a", 0, 0, 0], ["Ir", "2e", 0, 0.5, 0.5], ["Al", "1c", 0.5, 0.5, 0]]}}, "notes_on_the_results": {"notes": ["The crystal lies 21 meV per atom above another structure of this formula, one from the Materials Project in space group Fm-3m. That structure has a formation energy of −1.095 eV per atom and 14.9 Å³ per atom, and is listed with 4 atoms in its primitive cell. On its own mesh of k-points, that structure's gap is zero in r²SCAN.", "No lower state came from starting with parallel spins.", "It has no gap, as the valence and conduction bands overlap, by at least 0.63 eV.", "With spin–orbit coupling it has no gap, as the valence and conduction bands overlap by at least 0.50 eV. Without it there is none, as they overlap by at least 0.63 eV. The two overlaps come from different k-points, so a change in them needn't all be the coupling's."]}, "run_times": {"relaxation_and_ground_state": ["The learned potential PET-MAD, first guess at the structure, which DFT may not use (4 atoms): 10 s on 4 vCPUs (AMD EPYC).", "Our DFT code, r²SCAN single point, 4 runs (4 atoms): from 6 s (504 k-points, light settings) to 10 s (144 k-points, spin-polarised) on 4 vCPUs (AMD EPYC), summing to 29 s.", "Our DFT code, r²SCAN relaxation (4 atoms, 576 k-points, 5 steps): 12 s on 4 vCPUs (AMD EPYC).", "Our DFT code, r²SCAN relaxation (4 atoms, 3,388 k-points, 6 steps): 10 s on 16 vCPUs (AMD EPYC).", "Our DFT code, r²SCAN single point with band energies, 3 runs (4 atoms, 784 k-points): from 5 s (bands at 5 k-points) to 8 s (bands at 328 k-points) on 4 vCPUs, summing to 20 s.", "Our DFT code, r²SCAN single point with band energies (4 atoms, 784 k-points, bands at 1,035 k-points): 8 s on 16 vCPUs (AMD EPYC).", "Our DFT code, r²SCAN single point with density of states (4 atoms, 2,662 k-points): 15 s on 4 vCPUs (AMD EPYC).", "Our DFT code, r²SCAN+SOC single point with density of states (4 atoms, 2,662 k-points): 13 s on 16 vCPUs (AMD EPYC).", "Our DFT code, r²SCAN+SOC single point with band energies (4 atoms, 2,662 k-points, bands at 12 k-points): 12 s on 16 vCPUs (AMD EPYC).", "Together these used 17 vCPU-minutes."]}}